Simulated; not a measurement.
{"series": "The intrinsic stacking fault on (1 1 1) in zinc-blende ZnSe, by normal strain", "what_changes": "the normal strain", "about": "These values are gathered from the members' own records, and the series may have further members that aren't given here. A pair of members is compared in the methods that have both. The methods disagree on it if two put it in opposite orders, each by more than any stated margin, and it's otherwise too close to tell if one is within that margin. Signs are counted likewise. A percentage is null where the mean size is within the margin. Agreement between methods doesn't show that they're right.", "quantities": [{"quantity": "the fault's energy, in mJ/m²", "methods_and_checks": [{"for": ["−3% of normal strain", "+3% of normal strain"], "about": "r²SCAN relaxed a member in the DFT code, with plane waves and PAW, and any other functional is a single point on that structure, scaled to its own volume but for HSE06 and TASK. The strain lies along the normal, with the plane's lattice held. Every functional's energy is at r²SCAN's constant normal stress, and counts the work done against that, which is most of the strain's effect, so their agreement on it says little. Against measured intrinsic, I2 and single Shockley faults in 20 semiconductors, the median error was 10% (6 mJ/m²) in r²SCAN, 11% in HSE06, 18% in PBEsol and 29% in LDA. r²SCAN missed by a factor of 1.7 to 4.6 in ZnO, where it was low, and in GaN, InN, BeO, ZnS and ZnSe, where it was high. Other stackings' energies weren't checked. The effect of strain or of carriers hasn't been checked against measurements."}, {"for": ["none"], "about": "r²SCAN relaxed a member in the DFT code, with plane waves and PAW, and any other functional is a single point on that structure, scaled to its own volume but for HSE06 and TASK. Against measured intrinsic, I2 and single Shockley faults in 20 semiconductors, the median error was 10% (6 mJ/m²) in r²SCAN, 11% in HSE06, 18% in PBEsol and 29% in LDA. r²SCAN missed by a factor of 1.7 to 4.6 in ZnO, where it was low, and in GaN, InN, BeO, ZnS and ZnSe, where it was high. Other stackings' energies weren't checked."}], "members": [{"member": "−3% of normal strain", "r2SCAN": 29.3, "HSE06": 20.4, "PBEsol": 29.2, "LDA": 33.3}, {"member": "none", "r2SCAN": 19.0, "HSE06": 13.2, "PBEsol": 19.6, "LDA": 23.0}, {"member": "+3% of normal strain", "r2SCAN": 12.3, "HSE06": 8.7, "PBEsol": 13.5, "LDA": 16.2}], "agreement": {"margin": 2.0, "all methods": {"on_each_member's_sign": {"agree": 3, "disagree": 0}, "on_each_pair's_order": {"agree": 3, "disagree": 0}}, "HSE06 against r2SCAN": {"on_each_member's_sign": {"agree": 3, "disagree": 0}, "on_each_pair's_order": {"agree": 3, "disagree": 0}, "mean_difference": -6.1, "mean_absolute_difference_as_percent_of_the_mean_size": 30.2, "mean_absolute_difference_in_changes_between_members_as_percent_of_their_mean_size": 31.2}, "PBEsol against r2SCAN": {"on_each_member's_sign": {"agree": 3, "disagree": 0}, "on_each_pair's_order": {"agree": 3, "disagree": 0}, "mean_difference": 0.567, "mean_absolute_difference_as_percent_of_the_mean_size": 3.1, "mean_absolute_difference_in_changes_between_members_as_percent_of_their_mean_size": 7.6}, "LDA against r2SCAN": {"on_each_member's_sign": {"agree": 3, "disagree": 0}, "on_each_pair's_order": {"agree": 3, "disagree": 0}, "mean_difference": 3.97, "mean_absolute_difference_as_percent_of_the_mean_size": 19.6, "mean_absolute_difference_in_changes_between_members_as_percent_of_their_mean_size": 0.6}}}, {"quantity": "the narrowing of the gap in the repeated cell, in eV", "methods_and_checks": [{"for": ["−3% of normal strain", "+3% of normal strain"], "about": "Repeating the fault confines an edge that it doesn't bind, which lessens a narrowing or makes it negative. A lone fault has no such part. r²SCAN relaxed a member in the DFT code, with plane waves and PAW, and any other functional is a single point on that structure, scaled to its own volume but for HSE06 and TASK. Against 12 measured falls of an exciton's energy at stacking faults, HSE06's narrowing had a median error of 23% (0.03 eV). It was within 15% for six of seven faults in 4H-SiC and 78% too large for the (4,1) fault, and 31 to 52% too small in GaN, ZnO and GaAs. Other boundaries' levels weren't checked. Cells half as long again moved five narrowings by 0.02 eV (14%) on average, and more than doubled 3C-SiC's, which is polar. The effect of strain or of carriers hasn't been checked against measurements."}, {"for": ["none"], "about": "Repeating the fault confines an edge that it doesn't bind, which lessens a narrowing or makes it negative. A lone fault has no such part. r²SCAN relaxed a member in the DFT code, with plane waves and PAW, and any other functional is a single point on that structure, scaled to its own volume but for HSE06 and TASK. Against 12 measured falls of an exciton's energy at stacking faults, HSE06's narrowing had a median error of 23% (0.03 eV). It was within 15% for six of seven faults in 4H-SiC and 78% too large for the (4,1) fault, and 31 to 52% too small in GaN, ZnO and GaAs. Other boundaries' levels weren't checked. Cells half as long again moved five narrowings by 0.02 eV (14%) on average, and more than doubled 3C-SiC's, which is polar."}], "members": [{"member": "−3% of normal strain", "HSE06": -0.021, "r2SCAN": -0.022, "TASK": -0.024}, {"member": "none", "HSE06": -0.003, "r2SCAN": -0.004, "TASK": -0.006}, {"member": "+3% of normal strain", "HSE06": -0.001, "r2SCAN": -0.003, "TASK": -0.004}], "agreement": {"margin": 0.01, "all methods": {"on_each_member's_sign": {"agree": 1, "disagree": 0, "too_close_to_tell": 2}, "on_each_pair's_order": {"agree": 2, "disagree": 0, "too_close_to_tell": 1}}, "r2SCAN against HSE06": {"on_each_member's_sign": {"agree": 1, "disagree": 0, "too_close_to_tell": 2}, "on_each_pair's_order": {"agree": 2, "disagree": 0, "too_close_to_tell": 1}, "mean_difference": -0.00133, "mean_absolute_difference_as_percent_of_the_mean_size": null, "mean_absolute_difference_in_changes_between_members_as_percent_of_their_mean_size": 5.0}, "TASK against HSE06": {"on_each_member's_sign": {"agree": 1, "disagree": 0, "too_close_to_tell": 2}, "on_each_pair's_order": {"agree": 2, "disagree": 0, "too_close_to_tell": 1}, "mean_difference": -0.003, "mean_absolute_difference_as_percent_of_the_mean_size": null, "mean_absolute_difference_in_changes_between_members_as_percent_of_their_mean_size": 0.0}}}]}